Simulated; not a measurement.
{"defect": "a dangling bond on C, backed by three C (a C on a Si site of the top layer)", "passivant": "SH", "place": "1.1 Å into the 4H-SiC from interface 1, the Si face, (0001), of 4H-SiC under SiO₂", "stack": "SiO₂ on the polar faces of 4H-SiC (model 4)", "series": ["one dangling bond's passivants (at H183, a dangling bond on C, backed by three C (a C on a Si site of the top layer)) in a stack of SiO₂ on the polar faces of 4H-SiC (model 4), by the passivant"], "model": "The clean cell has 280 atoms and is 11.1 × 11.1 Å in the plane. It repeats 15 Å of 4H-SiC and 11 Å of amorphous SiO₂, with no vacuum. In the plane the 4H-SiC has r²SCAN's lattice constant (a = 3.078 Å). The film is one small, fully bonded network of about 2.3 g/cm³, which stands in for the glass. Interface 1 has 11 Si–O bonds to the film, with one C adatom on a hollow between three Si (the H3 site) and one C atom on a Si site of the top plane. Interface 2 has six C–Si and three C–O bonds to the film. The cell is one of 48 networks that were annealed by switching bonds under a model of springs, with eight H atoms on chosen sorts of site. The learned potential PET-MAD relaxed the lowest, and r²SCAN chose among eight for a low energy, a clean gap, a small field in the channel and a usual density. The cell was aged until 47 anneals and pushes with PET-MAD proposed nothing that r²SCAN put 0.01 eV lower. r²SCAN then relaxed its atoms and its period. A real interface has many local structures, and this is only one.", "method": "Plane-wave PAW DFT in our DFT code, with waves that fade out about a cutoff of 510 eV and end at 561, the one k-point (¼, ¼, ¼) and 0.01 eV of Gaussian smearing. The meta-GGA r²SCAN and the screened hybrid HSE06 each relaxed all the atoms, at a fixed lattice. The learned potential PET-MAD, which knows no charge, relaxed 11 starts of the bare defect and 48 with the passivant, and proposed their forms. Rough neutral single points, and then the relaxed states' orbitals, suggested which charges could be stable with the Fermi level between about -1.6 and 4.7 eV on HSE06's scale below. No charge past ±4 was tried, nor past ±2 in a cell that differs from the clean one only by an O atom or an added H. r²SCAN relaxed the likeliest forms, and any that were built by rule, with the charge +1, 0 or −1 when bare and +4, +3, +2, +1 or 0 with the passivant. In each charge that the passivated one held, it also relaxed any new form among the lowest two that another learned potential found from those forms and 32 or more distortions. For the passivated defect that search had two rounds, whose starts and forms are counted together, repeats included. The second had more and other distortions, and handed up to twice as many forms to r²SCAN. HSE06 relaxed the lowest of them, and further starts. Each charge's lowest state was then solved again with a free spin and a search for lower electronic states. A charge counts only if it stays at the defect, and its periodic images are removed by this study's own solution of Komsa and Pasquarello's model for layered dielectrics. The single points are only of the charges that HSE06 holds. So small a cell can't show a shallow level. A layer's band edges are calculated apart, in the same functional on a k-mesh, and lined up by the potential at its inner atoms. They are the bulk material's, and lack a thin layer's confinement, though a monolayer's are those of the lone sheet. A crystal's have r²SCAN's shift from spin–orbit coupling, which nothing else has, and a glass's lie in the tails of its bands. No energy has vibrations or temperature.", "known_errors": "Against 10 measured activation energies of H₂'s reaction with dangling bonds and of the H's loss, with zero-point terms, HSE06 was 0.35 eV off on average (16% of their size). That missed our marks, but beat predicting no change between like cases. The others' mean misses were: HISS 0.36 eV (17%), r²SCAN 0.39 eV (18%). At the Si and Ge of a channel, its barriers counted from H₂ in the gas were on average 0.33 eV too low (21%), and its energies to free an H atom 0.48 eV too high (18%). Some of the measured barriers count from H₂ dissolved in the oxide, which could move that first error by 0.1 eV (6%) either way. Those are all in Si, SiGe, SiC or SiO₂, and no other material's, passivant's or step's energy was checked. r²SCAN's anharmonic X–H stretches were on average 2.6% from 12 measured ones, some of them on free surfaces. That failed our check, as it did no better between like cases than predicting no change. Against 10 measured levels of dangling bonds at Si and SiC under SiO₂, HSE06 was 0.58 eV off on average (28% of the gap). That failed our check, as it did no better between like cases than predicting no change. On Si its +1/0 levels were on average 0.31 eV too low (28%), and its 0/−1 levels 0.13 eV too high (12%). On SiC those of a C adatom over a second-layer C, which may not be the measured centre, were 2.01 eV too high (62%). On the hollow site, which was tried afterwards, its +1/0 level was 0.43 eV too low (13%), and its 0/−1 level 0.92 eV too high (28%). Against 46 measured levels of main-group defects in bulk crystals, placed in the middle of such stacks' channels, HSE06 gave a value for 43, and was 0.13 eV off on average (7% of the gap). That missed our marks, but beat predicting no change between like cases. Against 24 measured levels of transition metals placed likewise, HSE06 was 0.18 eV off on average (13% of the gap). That passed our check. Against 9 measured levels in insulators, which are less surely assigned, HSE06 gave a value for 7, and was 0.54 eV off on average (8% of the insulator's calculated gap), mostly too low. That missed our marks, but beat predicting no change between like cases. Against 36 measured valence offsets at insulators, HSE06 was 0.73 eV off on average (36% of their size), mostly too low. That missed our marks, but beat predicting no change between like cases. HSE06's isotropic hyperfine couplings were a median of 22% from 9 measured ones. That missed our marks, but beat predicting no change between like cases. This stack's HSE06 barrier for holes from 4H-SiC into amorphous SiO₂, at its (0001) face, is 0.30 eV (11%) under the median of 4 laboratories' measurements, which span 1.1 eV. This stack's HSE06 barrier for electrons from the valence edge of 4H-SiC into amorphous SiO₂, at its (0001) face, is 1.05 eV (18%) under one laboratory's measurement. A 4×4 k-mesh moved r²SCAN's formation energies of seven defects by up to 0.03 eV (about 1%) in a stack on Si that is 12 Å wide, and a Si vacancy's by 0.18 eV (about 5%) in one of 11 Å. The search for forms had one round unless the method says two, and it can miss a lower one, above all in a glass. After one round, a harder search put some charge over 0.1 eV lower in r²SCAN in 18 of 70 random defects, by 0.55 eV on average (19% of those formation energies) and up to 1.3. After two, a third round did so in 8 of 50 others, by 0.47 eV on average (23% of those formation energies) and up to 1.0. A state with fewer than two unpaired electrons had our DFT code's light search for lower electronic states, and its standard one lowered none of 180 such states. In 139 defects, VASP's r²SCAN levels on the same structures differed by 0.02 eV on average (0.8% of the first layer's HSE06 gap). In 73 cases drawn at random, a wider search from another seed found a passivated form over 0.1 eV lower in r²SCAN for 21, by up to 3.44 eV (74% of its binding energy). In 69 cases, VASP's r²SCAN binding energy on the same structures differed by 0.03 eV on average (0.5%).", "notes": ["The stack was built round an H atom at this site, so a larger passivant may have less room than one that was there as the insulator grew.", "In each charge the search preferred forms in which the passivant stays as a cap on that atom. One with other bonds can be lower.", "In HSE06 the passivant isn't only a cap, as it also bonds to other atoms: in charge +2, C152. Such a charge's energies aren't those of one bond.", "At a level outside the gap of 4H-SiC, one of the two charges would in time give its carrier to those bands. It stays at the defect here, since this thin cell's gap is wider or its own atoms hold it.", "With the passivant: In charge +1 the atoms ended in different forms in HSE06 and r²SCAN, so part of their difference is one of structure.", "With the passivant: In HSE06's charge +2 the defect's rebonding has left Si137 short of a bond, about 3 Å away and 3.6 Å into the 4H-SiC from interface 1, the Si face, (0001), of 4H-SiC under SiO₂. A carrier on such an atom counts as staying at the defect, but the place given and the model of the images don't follow it there. ", "With the passivant: The defect may have further levels in its own layer's wider gap, since a charge whose orbital lies in the bands of 4H-SiC can't be kept on it here.", "With the passivant: In charge +2 it lies 0.3 Å into the amorphous SiO₂ from interface 1, the Si face, (0001), of 4H-SiC under SiO₂.", "With the passivant: In charge +1 it lies 0.3 Å into the amorphous SiO₂ from interface 1, the Si face, (0001), of 4H-SiC under SiO₂.", "With the passivant: In charge 0 it lies 0.4 Å into the amorphous SiO₂ from interface 1, the Si face, (0001), of 4H-SiC under SiO₂."], "conventions": "Edges, levels and orbitals count from each functional's own valence edge of 4H-SiC, where that layer comes nearest to the bare defect. A built-in field makes that edge vary with depth, which moves any energy that changes the charge. A binding energy is what it takes to remove the passivant, and a reaction energy is negative where passivation gives energy off. A solid element has its r²SCAN structure, a dense k-mesh, and no spin unless it's Cr, Mn, Fe, Co or Ni. An energy at an edge or at mid-gap has the Fermi level there in 4H-SiC, and each defect in its lowest held charge. Atoms keep their numbers in the clean stack, added ones follow those, and z runs across the layers. Each near atom is at its periodic image nearest the defect, so a bond may cross the cell's edge. An IAO charge is an atom's charge in our DFT code's intrinsic atomic orbitals.", "band_edges_eV": {"HSE06": {"4H-SiC": {"valence": 0.0, "conduction": 3.13}, "amorphous SiO₂": {"valence": -2.52, "conduction": 4.95}}, "HISS": {"4H-SiC": {"valence": 0.0, "conduction": 3.67}, "amorphous SiO₂": {"valence": -2.87, "conduction": 5.67}}, "TASK": {"4H-SiC": {"valence": 0.0, "conduction": 2.96}, "amorphous SiO₂": {"valence": -2.3, "conduction": 6.19}}, "r²SCAN": {"4H-SiC": {"valence": 0.0, "conduction": 2.6}, "amorphous SiO₂": {"valence": -2.1, "conduction": 4.26}}, "G₀W₀ from HSE06, in the bulk crystal, on HSE06's scale, with no like correction to the defect's levels": {"known_error": "G₀W₀'s edges aren't shown to be better than the hybrids'. It has no vertex terms or vibrations, its gap of Si is 1.41 eV, or 26% over the 1.12 measured at room temperature, and a start from r²SCAN made seven crystals' gaps 6 to 15% narrower.", "4H-SiC": {"valence": -0.68, "conduction": 3.01}}}, "binding_energy_eV": {"against a free SH radical": {"with both in charge +1": {"HSE06": 0.14, "HISS": 0.23, "r²SCAN": 0.55}, "with both in charge 0": {"HSE06": 1.74, "HISS": 1.81, "r²SCAN": 1.87}, "at the valence edge": {"HSE06": 0.26, "r²SCAN": 0.82}, "at mid-gap": {"HSE06": 1.74, "HISS": 1.81, "r²SCAN": 1.87}, "at the conduction edge": {"HSE06": 1.74, "HISS": 1.81, "r²SCAN": 1.87}}}, "reaction_energy_at_mid-gap_eV": {"exchanging atoms with orthorhombic S₈ and H₂ molecules": {"HSE06": -0.39, "HISS": -0.57, "r²SCAN": -0.43}, "from H₂S, giving off 1/2 H₂": {"HSE06": 0.04, "HISS": -0.07, "r²SCAN": -0.15}}, "effect on the gap of 4H-SiC": {"bare, it has a deep level in the gap; with the passivant, it is neutral across the gap": ["HSE06", "TASK", "r²SCAN"], "bare, it has a deep level in the gap; with the passivant, it has a deep level in the gap": ["HISS"]}, "lowest_held_charges_as_the_Fermi_level_rises_through_that_gap": {"bare": {"HSE06": ["+1", "0"], "HISS": ["+1", "0"], "TASK": ["+1", "0"], "r²SCAN": ["+1", "0"]}, "passivated": {"HSE06": ["0"], "HISS": ["+2", "0"], "TASK": ["0"], "r²SCAN": ["0"]}}, "charge_transition_levels_eV": {"bare": {"+1/0": {"HSE06": 1.48, "HISS": 1.66, "TASK": 1.17, "r²SCAN": 1.05}, "0/−1": {"HSE06": 3.35, "HISS": 3.95, "TASK": 3.08, "r²SCAN": 2.87}}, "passivated": {"+2/+1, which are never the lowest together in HSE06": {"HSE06": 0.04, "HISS": 0.22, "TASK": -0.43, "r²SCAN": -0.6}, "+2/0": {"HSE06": -0.04, "HISS": 0.16, "TASK": -0.44, "r²SCAN": -0.44}, "+1/0, which are never the lowest together in HSE06": {"HSE06": -0.12, "HISS": 0.09, "TASK": -0.45, "r²SCAN": -0.28}}}, "agreement_of_the_functionals": {"spread_of_the_binding_energy_at_mid-gap": "0.13 eV, or 7% of HSE06's binding energy", "all_give_the_reaction_with_the_elements_one_sign": true}, "bare_at_mid-gap_in_HSE06": [{"charge": "0", "net_spin_moment_mu_B": 1, "atoms": [{"atom": "C169", "bonds_angstrom": {"C153": 1.575, "C152": 1.575, "C155": 1.578}, "bond_angles_degrees": [117.2, 117.7, 117.8], "iao_charge": 0.01, "iao_charge_in_the_clean_stack": -0.1}], "largest_move_of_a_host_atom_angstrom": {"within 5 Å": 0.17, "beyond": 0.01}, "hirshfeld_spins": {"C169": 0.57}, "hyperfine_couplings_MHz": [{"atom": "C169", "isotope": "C-13", "isotropic": 177.4, "principal_values": [105.4, 105.4, 321.3]}, {"atom": "Si137", "isotope": "Si-29", "isotropic": -73.7, "principal_values": [-85.5, -68.0, -67.5]}, {"atom": "Si140", "isotope": "Si-29", "isotropic": -73.6, "principal_values": [-85.3, -68.1, -67.5]}, {"atom": "C153", "isotope": "C-13", "isotropic": -19.7, "principal_values": [-21.7, -20.1, -17.3]}], "localised_orbitals": [{"eV": 1.12, "spin": "up", "filling": 1.0, "share_on_the_near_atoms": 0.83, "largest_shares": {"C169": 0.44}}], "included_correction_for_periodic_images_eV": 0.0}], "passivated_in_HSE06": [{"charge": "+2", "net_spin_moment_mu_B": 0, "atoms": [{"atom": "S281", "bonds_angstrom": {"H282": 1.376, "C169": 1.828, "C152": 1.829}, "bond_angles_degrees": [52.3, 96.8, 101.6], "iao_charge": 0.56}, {"atom": "H282", "bonds_angstrom": {"S281": 1.376}, "iao_charge": 0.16}, {"atom": "C169", "bonds_angstrom": {"C155": 1.583, "C153": 1.586, "C152": 1.612, "S281": 1.828}, "bond_angles_degrees": [63.9, 108.8, 114.7, 117.0, 118.8, 119.7], "iao_charge": 0.03, "iao_charge_in_the_clean_stack": -0.1}, {"atom": "Si137", "bonds_angstrom": {"C124": 1.8, "C121": 1.807, "C132": 1.808}, "bond_angles_degrees": [116.9, 118.1, 118.3], "iao_charge": 1.13, "iao_charge_in_the_clean_stack": 1.03}, {"atom": "C152", "bonds_angstrom": {"C169": 1.612, "S281": 1.829, "Si166": 1.984, "Si177": 1.998}, "bond_angles_degrees": [63.8, 101.7, 108.2, 109.7, 125.8, 126.0], "iao_charge": -0.66, "iao_charge_in_the_clean_stack": -0.79}], "new_bonds_angstrom": {"C152–S281": 1.83, "C169–S281": 1.83, "S281–H282": 1.38}, "broken_bonds_angstrom": {"Si137–C152": 2.82}, "largest_move_of_a_host_atom_angstrom": {"within 5 Å": 0.54, "beyond": 0.08}, "localised_orbitals": [{"eV": 1.51, "spin": "both", "filling": 0.0, "share_on_the_near_atoms": 0.36, "largest_shares": {"Si137": 0.27, "S281": 0.1, "C152": 0.08, "C121": 0.05}}, {"eV": 3.3, "spin": "both", "filling": 0.0, "share_on_the_near_atoms": 0.37, "largest_shares": {"S281": 0.13, "C169": 0.08, "C152": 0.04, "H282": 0.03}}], "included_correction_for_periodic_images_eV": 0.27}, {"charge": "+1", "net_spin_moment_mu_B": 1, "atoms": [{"atom": "S281", "bonds_angstrom": {"H282": 1.359, "C169": 1.801}, "bond_angles_degrees": [96.3], "iao_charge": 0.51}, {"atom": "H282", "bonds_angstrom": {"S281": 1.359}, "iao_charge": 0.16}, {"atom": "C169", "bonds_angstrom": {"C152": 1.623, "C155": 1.65, "C153": 1.653, "S281": 1.801}, "bond_angles_degrees": [102.2, 104.3, 105.7, 113.4, 114.4, 115.1], "iao_charge": -0.01, "iao_charge_in_the_clean_stack": -0.1}], "new_bonds_angstrom": {"C169–S281": 1.8, "S281–H282": 1.36}, "largest_move_of_a_host_atom_angstrom": {"within 5 Å": 0.11, "beyond": 0.05}, "hirshfeld_spins": {"S281": 0.66}, "hyperfine_couplings_MHz": [{"atom": "S281", "isotope": "S-33", "isotropic": 33.4, "principal_values": [-50.0, -44.7, 194.8]}, {"atom": "H282", "isotope": "H-1", "isotropic": -38.3, "principal_values": [-56.8, -37.9, -20.1]}, {"atom": "C153", "isotope": "C-13", "isotropic": 16.1, "principal_values": [9.9, 10.1, 28.5]}, {"atom": "O225", "isotope": "O-17", "isotropic": -10.6, "principal_values": [-23.9, -4.0, -4.0]}], "localised_orbitals": [{"eV": -0.08, "spin": "down", "filling": 0.0, "share_on_the_near_atoms": 0.9, "largest_shares": {"S281": 0.59}}], "included_correction_for_periodic_images_eV": 0.11}, {"charge": "0", "net_spin_moment_mu_B": 0, "atoms": [{"atom": "S281", "bonds_angstrom": {"H282": 1.33, "C169": 1.805}, "bond_angles_degrees": [95.7], "iao_charge": 0.02}, {"atom": "H282", "bonds_angstrom": {"S281": 1.33}, "iao_charge": 0.1}, {"atom": "C169", "bonds_angstrom": {"C152": 1.64, "C155": 1.648, "C153": 1.648, "S281": 1.805}, "bond_angles_degrees": [99.0, 105.5, 111.0, 112.7, 113.0, 114.5], "iao_charge": 0.0, "iao_charge_in_the_clean_stack": -0.1}], "new_bonds_angstrom": {"C169–S281": 1.81, "S281–H282": 1.33}, "largest_move_of_a_host_atom_angstrom": {"within 5 Å": 0.23, "beyond": 0.09}, "localised_orbitals": [{"eV": -0.06, "spin": "both", "filling": 1.0, "share_on_the_near_atoms": 0.84, "largest_shares": {"S281": 0.58}}], "included_correction_for_periodic_images_eV": 0.0, "near_atoms_angstrom": {"S281": [-0.2, -0.45, 0.51], "H282": [0.43, 0.69, 0.77], "C169": [-0.23, -0.23, -1.28], "C155": [1.29, 0.23, -1.7], "C153": [-1.38, 0.87, -1.72], "C152": [-0.62, -1.76, -1.72], "O233": [1.69, 2.17, 0.46], "Si173": [1.81, 2.01, -1.18], "O241": [-1.18, 2.68, 0.47], "Si170": [-1.08, 2.68, -1.17], "O280": [1.65, 0.19, 2.65], "O234": [2.98, -0.8, 0.61], "O249": [-0.76, 1.4, 2.91], "Si177": [0.6, -3.14, -1.08], "Si166": [-2.37, -2.36, -1.2], "Si205": [-1.09, 2.75, 2.08], "Si190": [0.51, 0.71, 3.67], "Si140": [1.46, 0.28, -3.61], "Si138": [-1.49, 1.0, -3.63], "Si137": [-0.65, -1.91, -3.63], "C124": [-0.22, -0.21, -4.28]}}], "hydrogen's_vibrations_in_r²SCAN": {"charge": "0", "stretches_with_only_that_bond's_atoms_moving_per_cm": [{"bond": "S281–H282", "length_angstrom": 1.331, "with_H": {"harmonic": 2741, "anharmonic_fundamental": 2631}, "with_D": {"harmonic": 1968, "anharmonic_fundamental": 1911}}]}, "higher_forms_with_the_passivant": {"charge +2": {"r²SCAN": [{"eV_higher": 0.19, "net_spin_moment_mu_B": 0, "new_bonds_angstrom": {"C153–S281": 1.86, "C169–S281": 1.83, "S281–H282": 1.37}, "broken_bonds_angstrom": {"Si138–C153": 2.84}}]}, "charge +1": {"HSE06": [{"eV_higher": 0.03, "net_spin_moment_mu_B": 1, "new_bonds_angstrom": {"C169–S281": 1.8, "S281–H282": 1.37}}], "r²SCAN": [{"eV_higher": 0.07, "net_spin_moment_mu_B": 1, "new_bonds_angstrom": {"C169–S281": 1.82, "S281–H282": 1.35}}]}, "charge 0": {"HSE06": [{"eV_higher": 0.15, "net_spin_moment_mu_B": 0, "new_bonds_angstrom": {"C169–S281": 1.81, "S281–H282": 1.34}}], "r²SCAN": [{"eV_higher": 0.09, "net_spin_moment_mu_B": 0, "new_bonds_angstrom": {"C169–S281": 1.82, "S281–H282": 1.34}}, {"eV_higher": 0.15, "net_spin_moment_mu_B": 0, "new_bonds_angstrom": {"C169–S281": 1.82, "S281–H282": 1.34}}]}}, "charges_tried_and_not_held_with_the_passivant": {"r²SCAN": {"+4": "a hole lay in the stack's own filled states, wholly or in part", "+3": "a hole lay in the stack's own filled states, wholly or in part"}}, "run_times": ["r²SCAN relaxation in our DFT code, 4 runs (279 to 280 atoms): 35 to 208 s each on 16 vCPUs (AMD EPYC, Intel Xeon).", "search of the defect's forms with the learned potential PET-MAD, 3 runs (279 to 281 atoms): 244 to 711 s each on 16 vCPUs (AMD EPYC, Intel Xeon).", "r²SCAN single point with a search for lower states in our DFT code, 4 runs (279 to 280 atoms): 97 to 285 s each on 16 vCPUs (AMD EPYC, Intel Xeon).", "r²SCAN rough single points on the proposed forms in our DFT code, 5 runs (279 to 281 atoms): 31 to 203 s each on 16 vCPUs (AMD EPYC 9755, Intel Xeon, Intel Xeon Platinum 8488C).", "HSE06 relaxation in our DFT code (280 atoms): 266 s on 16 vCPUs (AMD EPYC).", "HSE06 single point with a search for lower states in our DFT code, 4 runs (279 to 280 atoms): 32 to 41 s each on one H200.", "HSE06 relaxation in our DFT code, 3 runs (279 atoms): 14 to 23 s each on one H200.", "HISS single point with a search for lower states in our DFT code, 4 runs (279 to 280 atoms): 43 to 75 s each on one H200.", "TASK single point with a search for lower states in our DFT code, 4 runs (279 to 280 atoms): 117 to 280 s each on 16 vCPUs (AMD EPYC, Intel Xeon).", "r²SCAN relaxation in our DFT code, 23 runs (281 atoms): 10 to 28 s each on one H100.", "relaxations with a learned potential, and not DFT, 6 runs (281 atoms): 5 to 13 s each on one shared H100.", "r²SCAN single point with a search for lower states in our DFT code, 3 runs (281 atoms): 12 to 15 s each on one H100.", "HSE06 relaxation in our DFT code, 5 runs (281 atoms): 16 to 55 s each on one H100.", "HSE06 single point with a search for lower states in our DFT code, 3 runs (281 atoms): 31 to 39 s each on one H100.", "HISS single point with a search for lower states in our DFT code, 3 runs (281 atoms): 55 to 60 s each on one H100.", "TASK single point with a search for lower states in our DFT code, 3 runs (281 atoms): 11 to 21 s each on one H100.", "r²SCAN displacements of hydrogen in our DFT code (281 atoms): 266 s on 16 vCPUs (Intel Xeon 6975P-C)."]}